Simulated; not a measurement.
{"formula": "Ba3CaRhO6", "space_group": "R-3c", "property": "electronic permittivity and Born charges", "method": {"name": "HSE06 perturbation theory, with the ions held, on the structure from r²SCAN, in its magnetic order and averaged over that order's domains", "program": "dft", "known_error": "In our tests of HSE06 on 15 magnetic insulators, beside four in which it gave no value or didn't finish, the electronic permittivity was typically 6% from the measured one, and no crystal's mean error was much over 10%, except in two compounds of Eu, whose values were 20 and 51% too high, but no tested crystal had a moment on a 4d or 5d metal."}, "notes": ["The indices and the reflectance, at normal incidence, hold well below the gap and above the vibrations, and the polarisability is by Clausius and Mossotti's relation. A single permittivity is a mean over directions, and the single index and the reflectance follow from the mean electronic permittivity. The principal indices are listed lowest first, and the birefringence is their spread.", "Tensors have x along a and y in the plane of a and b, and a Born tensor is that of the atom at its site's listed position, with a row for each direction of the field.", "The structure's stability wasn't tested in HSE06.", "The remaining notes are on the crystal's structure and ground state.", "r²SCAN can choose the wrong magnetic order, or give one to a crystal that really has none."], "caution": "Some of these results are doubtful; see the notes after them.", "structure": {"cell": {"a": 10.241, "c": 11.7}, "sites": [["Ba", "18e", 0.3634, 0, 0.25], ["Ca", "6a", 0, 0, 0.25], ["Rh", "6b", 0, 0, 0], ["O", "36f", 0.0186, 0.168, 0.3943]], "relaxed_in": "r²SCAN", "starting_structure": "a guess, made by putting other elements into another crystal's structure, and relaxing or resizing it with learned potentials"}, "values": {"electronic_permittivity": 4.49, "refractive_index": 2.12, "principal_refractive_indices": [2.11, 2.11, 2.139], "birefringence": 0.03, "reflectance_below_the_gap": 0.129, "electronic_polarisability_Å3_per_formula_unit": 22.7, "electronic_permittivity_tensor": [[4.45, 0, 0], [0, 4.45, 0], [0, 0, 4.58]], "born_charges_e": [{"site": "Ba", "mean": 2.86, "tensor": [[2.88, 0, 0], [0, 3.21, 0.59], [0, 0.52, 2.48]]}, {"site": "Ca", "mean": 2.23, "tensor": [[1.45, 0, 0], [0, 1.45, 0], [0, 0, 3.79]]}, {"site": "Rh", "mean": 3.46, "tensor": [[3.4, 0.04, 0], [-0.04, 3.4, 0], [0, 0, 3.59]]}, {"site": "O", "mean": -2.38, "tensor": [[-2.0, 0.49, -0.36], [0.39, -2.66, 0.75], [-0.36, 0.73, -2.47]]}]}, "ground_state": {"method": "r²SCAN", "program": "dft", "energy_above_hull_meV_per_atom": 0, "magnetic_order": "ferromagnetic", "kind_of_order_is_decided_in_this_method": false}, "notes_on_the_results": {"notes": ["Where the gap without exact exchange is narrow or closed, as it is here, HSE06's electronic permittivity can be far off.", "The remaining notes are on the crystal's structure and ground state.", "The magnetic order is undecided, since the lowest states are too close to rank with confidence.", "A distortion to a lower symmetry strains the crystal by up to 0.7% and shifts atoms by up to 0.04 Å, which is averaged out in the structure that is given.", "Without a U, the gap in r²SCAN of a compound with moments on an open d shell can be several times too narrow.", "The ground state leaves out spin–orbit coupling, which is strong on Rh, and can change or remove the moments, and with them the order and any gap."]}, "run_times": {"this_property": ["HSE06 single point (22 atoms, 24 k-points, spin-polarised): 53 s on 16 vCPUs (AMD EPYC).", "HSE06 DFPT permittivity and Born charges with their ground state (22 atoms, 24 k-points, further k-points of its own for the field's response, spin-polarised): 11 min on 32 vCPUs (AMD EPYC).", "Together these used 5.9 vCPU-hours."]}}